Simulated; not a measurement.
{"formula": "FeBr2Cl", "space_group": "Imm2", "property": "relaxed structure and formation energy", "method": {"name": "r²SCAN+U+rVV10 (U = 2.5 eV on Fe)", "program": "dft", "known_error": "On oxides and halides with a U in our tests, it missed measured formation enthalpies by 0.03 eV per atom and volumes by 2% on average. Its competing phases and elements may have used any of our builds. Put on one zero, their energies agreed within 0.13 meV per atom in nine of ten, but about one magnetic run in fifty ended in another state."}, "notes": ["A learned potential took the relaxation's first steps, and DFT finished it. No distortion of lower symmetry was looked for, except any that an order of spins or orbitals brings, so the crystal may be unstable against one.", "The hull is built from a list of measured and predicted phases of these elements, in the same method. Most of those were relaxed by a learned potential and then loosely by DFT, which in a few left the potential's cell as it was.", "The energies of the metals with a U, and of O₂, F₂ and Cl₂, each have a shift that is fitted to measured formation enthalpies.", "The formation energy is relative to Fe's fitted energy, solid Br₂ and Cl₂'s fitted energy.", "Our list of phases has no other structure of this formula, so none was compared.", "Its gap is called direct or indirect in the zone of the magnetic cell, which is 4 times as large as the crystal's primitive cell and folds its bands.", "In our tests on five chlorides and bromides, the gap in r²SCAN with a U was up to 1.5 eV too narrow.", "r²SCAN+U+rVV10 can choose the wrong magnetic order, or give one to a crystal that really has none."], "values": {"formation_energy_eV_per_atom": -0.73, "energy_above_hull_meV_per_atom": 60, "band_gap_eV": 1.89, "gap_is_direct": false, "least_direct_gap_eV": 1.91, "density_g_per_cm3": 3.86, "volume_Å3_per_atom": 27.02, "magnetic_order": "antiferromagnetic", "kind_of_order_is_decided_in_this_method": true, "net_moment_μB_per_formula_unit": 0.0, "dimensions_of_bonding": 1, "is_polar": true, "nearest_neighbours_Å": {"Fe–Cl": 2.17, "Fe–Br": 2.52}, "neighbours": {"Fe": "1 Cl at 2.17 Å and 4 Br at 2.52 Å [FeClBr₄ square pyramid]", "Br": "2 Fe at 2.52 Å (89° apart)", "Cl": "1 Fe at 2.17 Å"}, "shortest_distances_of_other_pairs_Å": {"Fe–Fe": 3.53}, "lowest_mixture_of_other_formulas": [{"formula": "FeBr3", "space_group": "R-3", "share_of_atoms": 0.667, "formation_energy_eV_per_atom": -0.658, "structure_is_from": "the Materials Project"}, {"formula": "FeCl3", "space_group": "R-3", "share_of_atoms": 0.333, "formation_energy_eV_per_atom": -1.054, "structure_is_from": "the Materials Project"}], "energy_above_that_mixture_meV_per_atom": 60}, "structure": {"cell": {"a": 3.534, "b": 10.998, "c": 5.562}, "sites": [["Fe", "2a", 0, 0, 0], ["Br", "4d", 0, 0.3445, 0.3983], ["Cl", "2a", 0, 0, 0.3896]], "relaxed_in": "r²SCAN+U+rVV10 (U = 2.5 eV on Fe)", "before_relaxation": {"source": "a calculated one from the Alexandria database", "space_group": "Imm2", "cell": {"a": 3.505, "b": 12.02, "c": 6.446}, "sites": [["Fe", "2a", 0, 0, 0], ["Br", "4d", 0, 0.3576, 0.396], ["Cl", "2a", 0, 0, 0.3335]]}}, "notes_on_the_results": {"notes": ["Through its 4 Br and 1 Cl, Fe shares edges with 2 Fe.", "The strongest bonds, judged by their lengths, form chains, and the shortest contact between those is Fe–Cl at 3.40 Å.", "Occupations of the d shells' natural orbitals, out of 1 for each spin, with U = 2.5 eV on Fe: Fe, majority 1.00 × 4, 0.99 and minority 0.38, 0.26, 0.17, 0.16, 0.04."]}, "run_times": {"relaxation_and_ground_state": ["The learned potential PET-OMat, first guess at the structure, which DFT may not use (4 atoms): 8 s on 4 vCPUs (Intel Xeon).", "r²SCAN+U+rVV10 single point, 14 runs: from 7 s (4 atoms, 96 k-points, light settings) to 22 s (8 atoms, 120 k-points, spin-polarised, light settings) on 4 vCPUs (Intel Xeon), summing to 3.3 min.", "r²SCAN+U+rVV10 single point, 4 runs (spin-polarised, light settings): from 10 s (8 atoms, 120 k-points) to 14 s (16 atoms, 36 k-points) on 16 vCPUs (Intel Xeon), summing to 50 s.", "r²SCAN+U+rVV10 relaxation, 2 runs (4 atoms, spin-polarised): 12 s (96 k-points, 2 steps) and 33 s (64 k-points, 9 steps) on 4 vCPUs (Intel Xeon).", "r²SCAN+U+rVV10 relaxation, 4 runs (spin-polarised): from 12 s (4 atoms, 432 k-points, 2 steps) to 99 s (16 atoms, 144 k-points, 5 steps) on 16 vCPUs (Intel Xeon), summing to 2.9 min.", "r²SCAN+U+rVV10 single point with band energies, 3 runs (16 atoms, 144 k-points, spin-polarised): from 46 s (bands at 15 k-points) to 1.7 min (bands at 91 k-points) on 16 vCPUs (Intel Xeon), summing to 3.3 min.", "Together these used 2.2 vCPU-hours."]}}